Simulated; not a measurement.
{"formula": "BiMnSn2Se5", "space_group": "Cmc2_1", "property": "electric field gradients and quadrupole couplings", "method": {"name": "r²SCAN+rVV10", "program": "dft", "known_error": "In our tests on 74 crystals, none a known magnet or with a U, 83 quadrupole couplings lay typically 10% from the measured ones, but small ones can be far off, and in four salts with nearly degenerate d orbitals Fe's Mössbauer splittings were mostly 1.6 to 3 times too large."}, "notes": ["The gradients are for atoms at rest. Vzz is the tensor's principal value of largest size. A coupling is the size of eQVzz/h, for the isotope's tabulated quadrupole moment Q (Stone, IAEA, INDC(NDS)-0833, 2021, and for Bi arXiv:2503.19488). A site's number counts its element's sites in the structure's order. The gradients are calculated with harder PAW data than usual, which can change the gradients at elements other than Bi by about a tenth.", "Spin–orbit coupling is left out, which can move the gradients at and beside Bi and Sn. In our tests it moved some heavy elements' by next to nothing, and Bi's in Bi₂Se₃ by over half.", "The gradients are those of the magnetic state, whose order, uneven filling of the orbitals or slight distortion can give a site a gradient or an asymmetry that the structure's symmetry forbids. Where it makes a site's atoms differ, the largest is given. An NQR line leaves out the hyperfine field of that order, which would split it.", "The remaining notes are on the crystal's structure and ground state.", "Without a U, r²SCAN+rVV10 can turn an insulating sulfide or selenide with moments into a metal, as r²SCAN did GaV₄S₈ in our tests, though most such metals had no gap in HSE06 either.", "r²SCAN+rVV10 can give a metal moments that are too large, or that the real one lacks, and can choose the wrong order."], "structure": {"cell": {"a": 4.079, "b": 18.445, "c": 12.831}, "sites": [["Bi", "4a", 0, 0.2032, 0], ["Mn", "4a", 0, 0.431, 0.3331], ["Sn", "4a", 0, 0.09, 0.3092], ["Sn", "4a", 0, 0.1434, 0.6547], ["Se", "4a", 0, 0.0321, 0.9369], ["Se", "4a", 0, 0.2895, 0.659], ["Se", "4a", 0, 0.2987, 0.3356], ["Se", "4a", 0, 0.354, 0.0029], ["Se", "4a", 0, 0.4764, 0.6967]], "relaxed_in": "r²SCAN+rVV10", "starting_structure": "a calculated one from the Alexandria database"}, "values": {"sites": {"Bi": {"Vzz_1e21_V_per_m2": 6.44, "asymmetry": 0.65, "Vzz_axis": "along b (towards a neighbouring Se)", "isotope": "209Bi", "quadrupole_coupling_size_MHz": 65.7, "highest_NQR_line_MHz": 10.6}, "Mn": {"Vzz_1e21_V_per_m2": -3.32, "asymmetry": 0.39, "isotope": "55Mn", "quadrupole_coupling_size_MHz": 26.5, "highest_NQR_line_MHz": 7.71}, "Sn1": {"Vzz_1e21_V_per_m2": -7.55, "asymmetry": 0.77}, "Sn2": {"Vzz_1e21_V_per_m2": -14.7, "asymmetry": 0.11}, "Se1": {"Vzz_1e21_V_per_m2": 9.53, "asymmetry": 0.43}, "Se2": {"Vzz_1e21_V_per_m2": 5.03, "asymmetry": 0.32}, "Se3": {"Vzz_1e21_V_per_m2": 5.8, "asymmetry": 0.7}, "Se4": {"Vzz_1e21_V_per_m2": 5.96, "asymmetry": 0.24}, "Se5": {"Vzz_1e21_V_per_m2": -8.37, "asymmetry": 0.16}}}, "ground_state": {"method": "r²SCAN+rVV10", "program": "dft", "energy_above_hull_meV_per_atom": 101, "magnetic_order": "ferromagnetic"}, "notes_on_the_results": {"notes": ["By Löwdin's projections, Bi's p orbital along the axis of Vzz holds 0.76 electrons, and the two across it 0.79 each on average. These counts move charge from anions to cations, so they compare only between sites with like neighbours, and to about 0.03 electron. In our tests an imbalance of under 0.2 electron followed the gradient poorly.", "At Mn, Sn1, Sn2, Se1, Se2, Se3, Se4 and Se5, a coarser mesh of k-points may change the gradient by up to a quarter, or by 0.04 × 10²¹ V/m² where it is small."]}, "run_times": {"this_property": ["r²SCAN+rVV10 single point with electric field gradients, 2 runs (18 atoms, spin-polarised, 800 eV cutoff): 8.3 min (180 k-points) and 27 min (432 k-points) on 16 vCPUs (AMD EPYC).", "r²SCAN+rVV10 single point (18 atoms, 180 k-points, spin-polarised): 3.2 min on 16 vCPUs (AMD EPYC).", "Together these used 10 vCPU-hours."]}}